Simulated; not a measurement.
{"formula": "Sr3AgGa2", "space_group": "Cmmm", "property": "relaxed structure and formation energy", "method": {"name": "r²SCAN", "program": "dft", "known_error": "On alloys and other crystals with few anions or none in our tests, it missed measured formation enthalpies by 0.05 eV per atom and volumes by 1.5% on average. Its competing phases and elements may have used any of our builds. Put on one zero, their energies agreed within 0.13 meV per atom in nine of ten, but about one magnetic run in fifty ended in another state."}, "notes": ["The hull is built from a list of measured and predicted phases of these elements, in the same method. Most of those were relaxed by a learned potential and then loosely by DFT, which in a few left the potential's cell as it was.", "In our tests the cohesive energies of 22 transition metals missed by 0.4 eV per atom on average, and a compound carries its elements' errors in proportion.", "The states at the Fermi level are averaged over about 0.1 eV.", "A label such as Sr1 counts that element's sites, in the structure's order.", "The formation energy is relative to fcc Sr (ferromagnetic in r²SCAN, unlike the real metal; the moments lower that metal by about 8 meV per Sr atom), fcc Ag and α-Ga.", "Our list of phases has no other structure of this formula, so none was compared."], "structure": {"cell": {"a": 5.458, "b": 16.455, "c": 3.914}, "sites": [["Sr", "2a", 0, 0, 0], ["Sr", "4i", 0, 0.3343, 0], ["Ag", "2c", 0.5, 0, 0.5], ["Ga", "4j", 0, 0.1716, 0.5]], "relaxed_in": "r²SCAN", "before_relaxation": {"source": "a guess, made by putting other elements into a known structure and scaling its cell", "space_group": "Cmmm", "cell": {"a": 5.475, "b": 16.523, "c": 3.902}, "sites": [["Sr", "2a", 0, 0, 0], ["Sr", "4i", 0, 0.3423, 0], ["Ag", "2c", 0.5, 0, 0.5], ["Ga", "4j", 0, 0.1777, 0.5]]}}, "values": {"formation_energy_eV_per_atom": -0.34, "energy_above_hull_meV_per_atom": 91, "cohesive_energy_eV_per_atom": 2.66, "band_gap_eV": 0.0, "states_at_fermi_level_per_eV_per_atom": 0.58, "unenhanced_sommerfeld_coefficient_mJ_per_K2_per_mol_of_atoms": 1.36, "density_g_per_cm3": 4.82, "volume_Å3_per_atom": 29.29, "magnetic_order": "none", "dimensions_of_bonding": 3, "is_polar": false, "nearest_neighbours_Å": {"Sr–Ga": 3.32, "Sr–Ag": 3.36}, "neighbours": {"Sr1": "4 Ag at 3.36 Å, 4 Ga at 3.44 Å and 6 Sr (4 at 3.86 and 2 at 3.91 Å)", "Sr2": "6 Ga (2 at 3.32 and 4 at 3.36 Å), 2 Ag at 3.36 Å and 6 Sr (2 at 3.86, 2 at 3.89 and 2 at 3.91 Å)", "Ag": "8 Sr at 3.36 Å [cube]", "Ga": "8 Sr (2 at 3.32, 4 at 3.36 and 2 at 3.44 Å)"}, "shortest_distances_of_other_pairs_Å": {"Ga–Ga": 3.76, "Ag–Ag": 3.91, "Ag–Ga": 3.93}, "lowest_mixture_of_other_formulas": [{"formula": "Sr8Ga7", "space_group": "P2_13", "share_of_atoms": 0.556, "formation_energy_eV_per_atom": -0.481, "structure_is_from": "the Materials Project"}, {"formula": "SrAg", "space_group": "Pnma", "share_of_atoms": 0.333, "formation_energy_eV_per_atom": -0.289, "structure_is_from": "the Materials Project"}, {"formula": "SrGa2", "space_group": "P6/mmm", "share_of_atoms": 0.111, "formation_energy_eV_per_atom": -0.602, "structure_is_from": "the Materials Project"}], "energy_above_that_mixture_meV_per_atom": 91}, "notes_on_the_results": {"notes": ["DFT reaches this structure both by itself and after a learned potential has taken the relaxation's first steps. No distortion of lower symmetry was looked for, except any that an order of spins or orbitals brings, so the crystal may be unstable against one.", "No lower state came from starting with parallel or opposed spins."]}, "run_times": {"relaxation_and_ground_state": ["The learned potential PET-MAD, first guess at the structure, which DFT may not use (6 atoms): 10 s on 4 vCPUs (AMD EPYC).", "r²SCAN single point, 9 runs (6 atoms): from 8 s (48 k-points, spin-polarised) to 21 s (224 k-points, spin-polarised, light settings) on 4 vCPUs (AMD EPYC), summing to 1.9 min.", "r²SCAN single point, 4 runs (12 atoms, spin-polarised, light settings): from 12 s (120 k-points) to 20 s (144 k-points) on 16 vCPUs (AMD EPYC), summing to 60 s.", "r²SCAN relaxation, 2 runs (6 atoms): 11 s (105 k-points, 4 steps) and 21 s (240 k-points, 5 steps) on 4 vCPUs (AMD EPYC).", "r²SCAN relaxation (6 atoms, 486 k-points, 5 steps): 11 s on 16 vCPUs (AMD EPYC).", "r²SCAN single point with band energies (6 atoms, 240 k-points, bands at 220 k-points): 8 s on 16 vCPUs (AMD EPYC).", "Together these used 31 vCPU-minutes."]}}